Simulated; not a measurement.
{"formula": "FrH", "space_group": "Pm-3m", "property": "spin–orbit splittings at the band edges", "method": {"name": "r²SCAN with spin–orbit coupling", "program": "dft", "known_error": "In our tests on 11 semiconductors with no atom heavier than tellurium, r²SCAN's split-off energies were typically 5% under the measured ones (in Carrier and Wei, arXiv:cond-mat/0403409), while its gaps are usually too narrow, and its spin splittings have had only one test against measurement (Sakano et al., arXiv:1205.3005)."}, "notes": ["The bands, and so the gap, were made self-consistent with spin–orbit coupling, with no atom moved.", "The crystal has an inversion, which with time reversal keeps every level twofold, so no band's spins are split.", "The remaining notes are on the crystal's structure and ground state.", "Nearly all the compounds of Fr from which the hull is built are copies of like elements' compounds, so a missing competing phase is likelier than usual.", "The gap in r²SCAN+rVV10 is typically 20 to 30% too narrow, by our tests."], "structure": {"cell": {"a": 3.884}, "sites": [["Fr", "1a", 0, 0, 0], ["H", "1b", 0.5, 0.5, 0.5]], "relaxed_in": "r²SCAN+rVV10", "starting_structure": "a guess, made by putting other elements into another crystal's structure, with its cell estimated from like compounds, by learned potentials and a fit to DFT's volumes"}, "values": {"r²SCAN_gap_without_the_coupling_eV": 2.91, "r²SCAN_gap_with_the_coupling_eV": 2.89, "valence_top_at": "X", "conduction_bottom_at": "X", "valence_spin_splitting_meV": 0, "valence_spin_splitting_coefficient_α_eV_Å": 0, "conduction_spin_splitting_meV": 0, "conduction_spin_splitting_coefficient_α_eV_Å": 0}, "ground_state": {"method": "r²SCAN+rVV10", "program": "dft", "energy_above_hull_meV_per_atom": 10, "magnetic_order": "none"}, "notes_on_the_results": {"notes": ["Without the coupling, neither edge is a threefold level that lies clear of the other bands, so no split-off energy is given.", "The remaining notes are on the crystal's structure and ground state.", "The crystal lies 10 meV per atom above another structure of this formula, one built by analogy with a form of CsH, in space group Fm-3m."]}, "run_times": {"this_property": ["r²SCAN single point, 2 runs (2 atoms): 3 s (256 k-points) and 3 s (686 k-points) on 4 vCPUs (Intel Xeon).", "r²SCAN single point with band energies, 2 runs (2 atoms, 256 k-points): 2 s (bands at 4 k-points) and 4 s (bands at 45 k-points) on 4 vCPUs (Intel Xeon).", "r²SCAN+SOC single point with band energies (2 atoms, 256 k-points, with a search for the band edges over many further k-points): 22 s on 4 vCPUs (Intel Xeon).", "Together these used 2.3 vCPU-minutes."]}}